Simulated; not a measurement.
{"formula": "Hf2CoNi", "space_group": "Amm2", "property": "magnetic ground state among collinear orders", "method": {"name": "r²SCAN", "program": "dft", "known_error": "On metals of V to Ni other than oxides and halides in our tests, it told rightly whether a magnet has a net moment or is an antiferromagnet in 82 of 96, made strong magnets' net moments 14% too large on average, and gave moments to 13 of 22 that have no magnetic order. Its competing phases and elements may have used any of our builds. Put on one zero, their energies agreed within 0.13 meV per atom in nine of ten, but about one magnetic run in fifty ended in another state."}, "notes": ["The moments are spins alone, and a site's is that within a sphere whose radius is about 0.4 of its atom's shortest bond.", "A label such as Hf2 counts that element's sites, in the structure's order.", "The values with spin–orbit coupling rest on a further run, with no atom moved and the spins started along c. All the others leave it out.", "r²SCAN puts the magnetic metals Cr, Fe and Co too low in energy beside many of their compounds, so one that has been made can seem unstable, most of all where that element is among its competing phases.", "Plain r²SCAN's moments in the antiferromagnetic metals that we tested were about right where the measured ones are large, but 1 to 2 μB too high where those are about 2 μB or less. Plain r²SCAN also gives moments, small or large, to many metals that have no magnetic order."], "caution": "Some of these results are doubtful; see the notes after them.", "structure": {"cell": {"a": 4.126, "b": 3.179, "c": 9.661}, "sites": [["Hf", "2a", 0, 0, 0], ["Hf", "2b", 0.5, 0, 0.2811], ["Co", "2a", 0, 0, 0.7265], ["Ni", "2b", 0.5, 0, 0.5571]], "relaxed_in": "r²SCAN", "starting_structure": "a guess, made by putting other elements into another crystal's structure, and relaxing or resizing it with learned potentials"}, "values": {"magnetic_order": "antiferromagnetic", "kind_of_order_is_decided_in_this_method": true, "net_moment_μB_per_formula_unit": 0.0, "site_moments_μB": {"Hf2": [0.1, -0.1, 0.0], "Co": [0.76, -0.76]}, "with_spin_orbit": {"sizes_of_spin_moments_μB": {"Co": 0.75}}, "without_it_on_the_same_k_points": {"sizes_of_spin_moments_μB": {"Co": 0.76}}, "list_of_orders": [{"order": "the ground state's order (spins opposed in half of the Co–Co pairs at 4.11 Å and all at 5.10 Å)", "energy_meV_per_magnetic_atom": -8.5}, {"order": "spins opposed in all of the Co–Co pairs at 4.11 Å and half at 5.10 Å", "energy_meV_per_magnetic_atom": -6.0}, {"order": "spins opposed in none of the Co–Co pairs at 4.11 Å and all at 5.10 Å", "energy_meV_per_magnetic_atom": -4.3}, {"order": "spins opposed in all of the Co–Co pairs at 4.11 Å and all at 5.10 Å", "energy_meV_per_magnetic_atom": -3.8}, {"order": "parallel spins", "energy_meV_per_magnetic_atom": 0}]}, "ground_state": {"method": "r²SCAN", "program": "dft", "energy_above_hull_meV_per_atom": 64}, "notes_on_the_results": {"notes": ["By their coarse meshes of k-points, the list's energies can be several meV off.", "Spins are parallel out to 3.18 Å, and opposed in half of the Co–Co pairs at 4.13 Å and in all at 5.09 Å.", "This is the lowest state found from 14 collinear starts. The list's distances and energies, per Co, are from rougher runs with fewer k-points, on the structure relaxed from parallel spins. With the two compared states relaxed and with the full k-points, this state lies 8.4 meV per Co below parallel spins. The list leaves out further states, from −3.4 up."]}}